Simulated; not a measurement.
{"formula": "UOBr", "space_group": "R-3m", "property": "Bader charges", "method": {"name": "r²SCAN+rVV10, with Bader's analysis of the density", "program": "our DFT code", "known_error": "In our tests on over 100 crystals, our DFT code's and VASP's mean charges of an element differed by 0.01 e in the median, and by about 0.3 e at most, in perchlorates, where our DFT code's match a calculation with all the electrons."}, "notes": ["A Bader charge is not an oxidation state: in a salt it's usually smaller, and in an alloy it also counts how the atoms share the space.", "Our own script averages the atoms' charges, and gives any maximum of the density on a bond between two like atoms of a non-metal or metalloid to those atoms.", "Electrons between the atoms, as in an electride, count as an atom's unless the density has a maximum there.", "The values leave out spin–orbit coupling.", "The remaining notes are on the crystal's structure and ground state.", "A partly filled 5f shell has several states in r²SCAN, and a calculation can end in one that is up to 0.1 eV per atom above the lowest, with another gap and another ranking of the magnetic orders.", "The ground state's moments on uranium are the spins alone, without the orbital moments that spin–orbit coupling brings. The real moments on uranium, and their order, may be quite different, or they may vanish.", "r²SCAN+rVV10 can give a metal moments that are too large, or that the real one lacks, and can choose the wrong order."], "caution": "The crystal's structure or ground state is in some doubt; see the notes after the results.", "values": {"mean_charges_e": {"U": 2.07, "O": -1.39, "Br": -0.68}, "mean_basin_volumes_Å3": {"U": 20.1, "O": 12.8, "Br": 34.2}}, "structure": {"cell": {"a": 3.891, "c": 30.765}, "sites": [["U", "6c", 0, 0, 0.2155], ["O", "6c", 0, 0, 0.1361], ["Br", "6c", 0, 0, 0.3846]], "relaxed_in": "r²SCAN+rVV10", "starting_structure": "a calculated one, made by putting other elements into a structure from the Materials Project or the Crystallography Open Database and relaxing it with the learned potential PET-OMat"}, "ground_state": {"method": "r²SCAN+rVV10", "program": "our DFT code", "energy_above_hull_meV_per_atom": 25, "magnetic_order": "antiferromagnetic"}, "notes_on_the_results": {"notes": ["The remaining notes are on the crystal's structure and ground state.", "The crystal lies 25 meV per atom above another structure of this formula, one built by analogy with a form of PuOBr, in space group P4/nmm.", "r²SCAN puts the filled 5f levels of uranium too high and the empty ones too low, which can close a gap. Such salts are usually insulators, so the real crystal may well have a gap.", "Spin–orbit coupling takes the ground state's density of states at the Fermi level from 0.05 to 0.22 per eV per atom."]}, "run_times": {"this_property": ["Our DFT code, r²SCAN+rVV10 single point with Bader charges (6 atoms, 784 k-points, spin-polarised): 41 s on 16 vCPUs (AMD EPYC)."]}}